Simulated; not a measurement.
{"formula": "TlCd2InCl8", "space_group": "C2/m", "property": "electric field gradients and quadrupole couplings", "method": {"name": "r²SCAN+rVV10", "program": "dft", "known_error": "In our tests on 74 crystals, 83 quadrupole couplings of various elements lay typically 10% from the measured ones, and within 25% four times in five, though small ones can be far off."}, "notes": ["The gradients are for atoms at rest. Vzz is the tensor's principal value of largest size. A coupling is the size of eQVzz/h, for the isotope's tabulated quadrupole moment Q (Stone, IAEA, INDC(NDS)-0833, 2021). A site's number counts its element's sites in the structure's order.", "Spin–orbit coupling is left out, which can move the gradients at and beside Tl and In. In our tests it moved some heavy elements' by next to nothing, and Bi's in Bi₂Se₃ by over half.", "We haven't compared a gradient at Tl with measurement, so the known error doesn't cover it.", "The remaining notes are on the crystal's structure and ground state.", "Without spin–orbit coupling, the gap in r²SCAN+rVV10 of a halide of Tl or Pb is typically about 10% too narrow."], "caution": "Some of these results are doubtful; see the notes after them.", "values": {"sites": {"Tl": {"Vzz_1e21_V_per_m2": -12.0, "asymmetry": 0.24}, "Cd": {"Vzz_1e21_V_per_m2": -5.3, "asymmetry": 0.0}, "In": {"Vzz_1e21_V_per_m2": -3.34, "asymmetry": 0.11, "isotope": "115In", "quadrupole_coupling_size_MHz": 62.4, "highest_NQR_line_MHz": 10.4}, "Cl1": {"Vzz_1e21_V_per_m2": 12.8, "asymmetry": 0.97, "isotope": "35Cl", "quadrupole_coupling_size_MHz": 25.2, "highest_NQR_line_MHz": 14.5}, "Cl2": {"Vzz_1e21_V_per_m2": 9.87, "asymmetry": 0.78, "Vzz_axis": "towards a neighbouring Cd", "isotope": "35Cl", "quadrupole_coupling_size_MHz": 19.5, "highest_NQR_line_MHz": 10.7}, "Cl3": {"Vzz_1e21_V_per_m2": 13.1, "asymmetry": 0.26, "Vzz_axis": "at 18° to its shortest bond (to In)", "isotope": "35Cl", "quadrupole_coupling_size_MHz": 26.0, "highest_NQR_line_MHz": 13.1}}}, "structure": {"cell": {"a": 9.619, "b": 7.914, "c": 8.866, "beta": 103.64}, "sites": [["Tl", "2a", 0, 0, 0], ["Cd", "4i", 0.436, 0, 0.7664], ["In", "2c", 0, 0, 0.5], ["Cl", "4i", 0.2605, 0, 0.5003], ["Cl", "4i", 0.324, 0, 0.991], ["Cl", "8j", 0.0509, 0.2201, 0.7141]], "relaxed_in": "r²SCAN+rVV10", "starting_structure": "a calculated one from the Alexandria database"}, "ground_state": {"method": "r²SCAN+rVV10", "program": "dft", "energy_above_hull_meV_per_atom": 82, "magnetic_order": "none"}, "notes_on_the_results": {"notes": ["By Löwdin's projections, Cl1's p orbital along the axis of Vzz holds 1.71 electrons, and the two across it 1.91 each on average; Cl2's p orbital along the axis of Vzz holds 1.80 electrons, and the two across it 1.91 each on average; Cl3's p orbital along the axis of Vzz holds 1.72 electrons, and the two across it 1.90 each on average. These counts move charge from anions to cations, so they compare only between sites with like neighbours, and to about 0.03 electron. In our tests such counts followed large changes of a gradient, but not always those of about 10%.", "Where the asymmetry is near 1, Vzz's sign and axis say little."]}, "run_times": {"this_property": ["r²SCAN+rVV10 single point with electric field gradients (12 atoms, 128 k-points): 9 s on 16 vCPUs (Intel Xeon).", "r²SCAN+rVV10 single point (12 atoms, 128 k-points): 14 s on 16 vCPUs (Intel Xeon).", "Together these used 6.1 vCPU-minutes."]}}